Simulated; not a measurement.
{"formula": "La2MgMoO6", "space_group": "P-1", "property": "band gap", "method": {"name": "HSE06, without phonons or spin–orbit coupling", "program": "dft", "known_error": "In our one test on a magnet of a 4d or 5d metal HSE06's gap was about 2 eV wider than the measured one, and in 44 magnetic insulators of 3d metals it missed by 0.7 eV on average."}, "notes": ["Those differ slightly, which adds to the error of any difference between the runs, and can by itself fail a check.", "Whether the gap is direct is judged in the zone of the magnetic cell, which is twice as large as the crystal's primitive cell and folds its bands.", "An atomic sphere holds only a third to three quarters of a 4d or 5d ion's spin.", "The remaining notes are on the crystal's structure and ground state.", "The gap in r²SCAN+U may be too narrow, but a U on Mo or W can also open a gap in a crystal that is really a metal.", "r²SCAN+U can choose the wrong magnetic order, or give one to a crystal that really has none."], "caution": "Some of these results are doubtful; see the notes after them.", "values": {"band_gap_eV": 1.79, "gap_type": "indirect, but nearly direct", "least_direct_gap_eV": 1.81, "sizes_of_the_largest_moments_within_atomic_spheres_μB": {"Mo": 1.04}}, "structure": {"cell": {"a": 5.607, "b": 5.604, "c": 5.598, "alpha": 90.17, "beta": 118.8, "gamma": 119.79}, "sites": [["La", "2i", 0.4898, 0.7377, 0.2357], ["Mg", "1a", 0, 0, 0], ["Mo", "1g", 0, 0.5, 0.5], ["O", "2i", 0.0138, 0.6993, 0.8088], ["O", "2i", 0.0888, 0.8392, 0.3488], ["O", "2i", 0.4966, 0.3063, 0.1987]], "relaxed_in": "r²SCAN+U (U = 2.7 eV on Mo)", "starting_structure": "a calculated one from the Alexandria database"}, "ground_state": {"method": "r²SCAN+U", "program": "dft", "energy_above_hull_meV_per_atom": 0, "band_gap_eV": 1.56, "magnetic_order": "antiferromagnetic"}, "notes_on_the_results": {"notes": ["HSE06 can hold up moments and open a false gap in a compound of a 4d or 5d metal that is really a metal, as many ruthenates and molybdates are.", "The remaining notes are on the crystal's structure and ground state.", "Learned potentials relaxed some other structures of this formula and put them higher, and DFT didn't calculate them, so one may still be lower."]}, "run_times": {"this_property": ["HSE06 single point with band energies (20 atoms, 36 k-points, bands at 6 k-points, spin-polarised): 1.8 min on 16 vCPUs (Intel Xeon).", "PBEsol+U single point, 2 runs (20 atoms, 12 k-points, spin-polarised): 7 to 8 s each on 4 vCPUs (AMD EPYC).", "PBEsol+U search for the lowest filling of the orbitals (20 atoms, 12 k-points, spin-polarised, light settings): 46 s on 4 vCPUs (AMD EPYC).", "HSE06 single point with band energies (20 atoms, 36 k-points, bands at 6 k-points, spin-polarised): 14 min on 16 vCPUs (Intel Xeon).", "Together these used 4.2 vCPU-hours."]}}